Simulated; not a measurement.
{"formula": "Ce8Re13B12", "space_group": "R-3m", "property": "orbital make-up of the electronic states", "method": {"name": "r²SCAN, with Löwdin's projections of the states", "program": "our DFT code", "known_error": "In our tests on 61 crystals, our DFT code and VASP agreed within 0.05 eV on a centre and 1 point on a share nine times in ten, but another choice of orbitals often changes a share by 10 to 60% of itself, and typically moves a centre by 0.1 eV, or by 0.3 for an early metal's d and 0.7 for a metal's p."}, "notes": ["Our DFT code projects the states on free atoms' orbitals, made orthogonal by Löwdin's method, and our own script averages over energy, so counts and shares are approximate.", "A shell's centre is the mean energy of the middle 80% of its filled states, over all its element's atoms, and its marks are the means around their 10% and 90% points. Its count includes its share of the bonds, so a formally empty shell has one too.", "Energies are from the Fermi level, and states are counted down to −12 eV, or −17 for Ce 5d and B 2p. A shell may have gaps between its marks, so its centre is a mean and needn't be a level. Weight in a distant band can pull a mark far out, and the centre too.", "Densities of states are of both spins, and are converged to about 5%, except beside narrow peaks and in dips. Those at the Fermi level are averaged over about 0.1 eV, so beside a steep edge they take in its tail.", "The rest of the states lies in shells that aren't named, such as most elements' outer s, or in no orbital, as between the atoms. Most metals' empty p shells aren't projected on, so their neighbours' counts and shares take in part of that weight.", "The d shell of Ce is wide enough to take in part of the neighbours' states, so its weight in the filled states and at the Fermi level can be too high.", "These states are calculated without spin–orbit coupling, which would split Ce 4f and Re 5d.", "The remaining notes are on the crystal's structure and ground state.", "r²SCAN leaves the 4f electron of trivalent Ce at the Fermi level, which can make an insulator a metal. A partly filled 4f shell has several states in r²SCAN, and a calculation can end in one that is up to 0.1 eV per atom above the lowest."], "values": {"filled_shells": {"Ce 5d": {"electrons_per_atom": 2.5, "centre_eV": -2.72, "lower_mark_eV": -6.9, "upper_mark_eV": -0.6}, "Ce 4f": {"electrons_per_atom": 1.0, "centre_eV": -0.89, "lower_mark_eV": -3.0, "upper_mark_eV": -0.1}, "Re 5d": {"electrons_per_atom": 5.8, "centre_eV": -2.9, "lower_mark_eV": -5.6, "upper_mark_eV": -0.8}, "B 2p": {"electrons_per_atom": 2.4, "centre_eV": -4.29, "lower_mark_eV": -8.2, "upper_mark_eV": -1.3}}, "states_at_the_fermi_level_per_eV_per_atom": 0.86, "mean_states_per_eV_per_atom_in_ranges_from_the_fermi_level": {"−1.5 to 0 eV": 0.69, "−0.3 to 0 eV": 0.74, "0 to 0.3 eV": 1.25, "0 to 1.5 eV": 2.34}, "shares_at_the_fermi_level_percent": {"Ce 4f": 51, "Re 5d": 28, "Ce 5d": 12, "B 2p": 5, "the rest": 5}, "states_at_the_fermi_level_per_eV_per_atom_of_its_element": {"Ce 5d": 0.41, "Ce 4f": 1.8, "Re 5d": 0.61, "B 2p": 0.12}}, "structure": {"cell": {"a": 10.64, "c": 14.463}, "sites": [["Ce", "6c", 0, 0, 0.3526], ["Ce", "18h", 0.1675, 0.8325, 0.015], ["Re", "3a", 0, 0, 0], ["Re", "18h", 0.0843, 0.9157, 0.8404], ["Re", "18h", 0.1573, 0.8427, 0.2478], ["B", "18g", 0.172, 0, 0.5], ["B", "18g", 0.3474, 0, 0.5]], "relaxed_in": "r²SCAN", "starting_structure": "a calculated one from the Materials Project"}, "ground_state": {"method": "r²SCAN", "program": "our DFT code", "energy_above_hull_meV_per_atom": 0, "magnetic_order": "none"}, "notes_on_the_results": {"notes": ["Within 1.5 eV of the Fermi level the density of states, per eV and atom and averaged over about 0.1 eV, is highest (4.72) at +1.00 eV. It stays above half of that from +0.63 to +1.18 eV. Within 1.5 eV of the Fermi level it is lowest (0.46) at −0.90 eV."]}, "run_times": {"this_property": ["Our DFT code, r²SCAN single point with density of states (33 atoms, 5×5×5 k-mesh, 9×9×9 k-mesh for the density of states): 2.1 min on 16 vCPUs (AMD EPYC)."]}}